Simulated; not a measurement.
{"material": "amorphous Zn₅₅Sn₃₀In₁₅ oxide", "family": "amorphous oxide semiconductors", "design": {"base": "Zn", "second": "Sn", "second_percent": 30, "third": "In", "third_percent": 15, "fourth": null, "fourth_percent": 0}, "nominal_atomic_percent": {"In": 6.32, "O": 57.89, "Sn": 12.63, "Zn": 23.16}, "method": "One cell of this glass, which learned potentials quenched from the melt and DFT then relaxed. One cell's values scatter about the glass's. Springs kept the hot anions from pairing. So fast a quench leaves more disorder than a real glass has, and the composition may really crystallise or unmix. VASP then calculated the cells in r²SCAN+rVV10 at one k-point, without spin. A cell counts as relaxed if no force is over 0.15 eV/Å. A learned potential proposes how the ions follow a strain or a field, and directions in which it slides are pinned. That can leave one cell's modulus a fifth too high. The moduli are Voigt's averages, an upper bound. Neighbours are counted within 1.32 times the cation's usual distance to its three nearest anions, and their means are over the cations. The mean bond length averages each kind of bond's median. The formation energy is from the elements' crystals and molecules, whose runs had their own cutoff and k-meshes, with no correction. The electrons' responses are plain r²SCAN's. ε∞ is from our DFT code, by perturbation theory on a 3×3×3 mesh, with the cells as VASP had relaxed them. The ions' part of κ is VASP's, with Born charges from a finite field at one k-point. The spectrum is VASP's, of independent electrons on a 3×3×3 mesh, with the empty bands raised by HSE06's shift. Tauc's line is fitted where α is 30,000 to 200,000 per cm, and no gap is given where it ends well below the cells' lowest transitions. The index is at 633 nm, from our DFT code's ε∞, with that spectrum's dispersion.", "check_against_measurements": {"summary": "Against measurements on dense films and bulk glasses of oxides and oxynitrides, this method's mean error, and its root-mean-square error in a change, were: density 1% low and 5% (45 cases); Young's modulus 18% low and 21% (29 cases); index 1% high and 3% (34 cases); dielectric constant κ 3% low and 37% (76 cases); Tauc gap 13% low and 23% (31 cases, and 1 with no value). Over amorphous materials of all sorts, they were 1% high and 2% for 50 bond lengths, and 1% high and 13% for 53 coordination numbers. No formation energy or thermal conductivity was compared. Those cases had ε∞ from VASP's finite field at one k-point, so the index and κ with our DFT code's ε∞ haven't been compared with measurements.", "properties": {"density": {"bar": "met", "least_change_taken_as_resolved": "12%"}, "Young's modulus": {"bar": "missed, with an error in a change of 21% (23% among films), against a bar of 11% and 64% for predicting no change", "least_change_taken_as_resolved": "26%"}, "refractive index": {"bar": "missed, with an error in a change of 4.1% among films, against a bar of 3.5% and 19% for predicting no change", "least_change_taken_as_resolved": "7%"}, "dielectric constant κ": {"bar": "missed, with an error in a change of 37% (45% among films), against a bar of 15% and 90% for predicting no change", "least_change_taken_as_resolved": "57%"}, "mean bond length": {"bar": "missed, with an error in a change of 2.7% among films, against a bar of 2% and 22% for predicting no change", "least_change_taken_as_resolved": "4%"}, "mean coordination number": {"bar": "missed, with an error in a change of 13% (15% among films), against a bar of 10% and 69% for predicting no change", "least_change_taken_as_resolved": "17%"}}}, "atoms_in_the_cell": {"In": 6, "O": 58, "Sn": 13, "Zn": 23}, "density_g_per_cm3": 6.13, "youngs_modulus_gpa": 98.898, "mean_coordination": 4.881, "mean_bond_length_angstrom": 2.047, "formation_energy_ev_per_atom": -1.67, "static_dielectric_constant": 13.47, "refractive_index": 2.113, "bulk_modulus_gpa": 96.02, "shear_modulus_gpa": 37.226, "electronic_dielectric_constant": 4.224, "hse06_gap_between_levels_at_gamma_ev": 2.316, "failures": [], "structure_from_the_learned_potential": {"cubic_cell_side_angstrom": 10.84, "positions_angstrom": {"In": [[3.086, 2.975, 8.155], [2.86, 6.232, 3.023], [0.329, 4.887, 10.209], [0.056, 7.131, 1.517], [1.406, 3.057, 5.274], [6.71, 1.153, 2.594]], "O": [[9.961, 5.001, 8.341], [3.837, 7.815, 1.943], [4.404, 3.044, 10.206], [7.867, 2.955, 2.874], [4.652, 4.321, 7.438], [5.605, 5.365, 4.954], [2.769, 9.026, 9.632], [8.107, 5.72, 4.559], [10.262, 1.233, 1.77], [5.616, 8.362, 10.301], [9.852, 4.878, 2.484], [7.348, 8.234, 6.549], [3.414, 7.199, 4.89], [3.964, 10.099, 4.502], [2.815, 1.756, 4.192], [7.026, 6.67, 1.657], [4.466, 5.957, 10.199], [10.498, 7.238, 5.936], [6.458, 0.389, 6.004], [0.771, 9.996, 3.863], [7.639, 3.249, 5.998], [5.493, 2.579, 4.15], [6.586, 8.426, 4.038], [2.463, 10.777, 1.35], [0.735, 8.74, 0.45], [10.449, 2.048, 4.466], [7.413, 5.313, 8.583], [4.283, 4.87, 2.031], [4.967, 0.38, 9.971], [7.3, 10.276, 8.903], [2.073, 4.118, 9.541], [2.182, 4.799, 6.799], [9.457, 10.009, 5.951], [9.656, 6.174, 0.081], [9.444, 2.05, 7.778], [1.711, 5.768, 0.904], [2.531, 2.914, 1.343], [9.627, 8.25, 8.823], [2.926, 4.416, 4.317], [9.423, 7.772, 2.98], [0.921, 6.775, 3.389], [6.784, 2.309, 8.614], [10.728, 4.622, 5.444], [1.426, 9.395, 7.302], [4.813, 1.664, 1.809], [8.146, 10.629, 3.482], [7.304, 1.108, 0.534], [1.511, 2.067, 7.081], [1.104, 6.702, 8.744], [10.232, 2.933, 10.072], [2.36, 1.235, 9.408], [7.853, 3.718, 10.83], [4.633, 7.014, 7.299], [4.507, 1.697, 7.095], [10.837, 10.657, 9.621], [4.432, 9.823, 7.536], [8.297, 9.277, 0.514], [6.052, 9.862, 1.941]], "Sn": [[3.286, 4.599, 0.217], [8.532, 3.529, 8.806], [3.874, 5.586, 6.016], [0.827, 8.653, 9.148], [6.999, 4.041, 4.314], [3.47, 1.372, 0.256], [5.847, 0.431, 7.986], [10.029, 6.088, 4.168], [0.478, 5.766, 7.076], [7.708, 8.476, 2.275], [3.821, 3.073, 2.982], [6.466, 10.081, 10.783], [7.592, 9.804, 5.281]], "Zn": [[10.099, 0.252, 3.538], [6.729, 6.879, 5.383], [6.027, 3.112, 6.976], [3.928, 8.721, 6.005], [9.208, 8.311, 6.974], [4.522, 1.01, 5.241], [9.053, 10.009, 9.572], [0.325, 1.646, 8.688], [6.238, 2.621, 10.541], [8.721, 6.566, 9.224], [2.792, 8.87, 0.715], [9.31, 2.266, 5.95], [5.342, 6.929, 0.774], [9.035, 2.051, 0.509], [2.736, 10.607, 8.199], [0.505, 10.81, 0.728], [5.536, 5.668, 8.631], [8.28, 5.216, 1.221], [4.374, 8.194, 8.853], [2.402, 10.825, 3.408], [4.783, 8.96, 3.196], [0.532, 9.402, 5.621], [9.939, 3.006, 2.847]]}}, "structure_relaxed_by_dft": {"cubic_cell_side_angstrom": 10.811, "positions_angstrom": {"In": [[3.067, 2.977, 8.123], [2.846, 6.218, 3.01], [0.318, 4.88, 10.184], [0.044, 7.129, 1.515], [1.375, 3.038, 5.251], [6.692, 1.148, 2.591]], "O": [[9.937, 4.986, 8.309], [3.83, 7.786, 1.942], [4.388, 3.04, 10.175], [7.832, 2.957, 2.851], [4.638, 4.304, 7.398], [5.581, 5.375, 4.92], [2.781, 8.999, 9.601], [8.093, 5.723, 4.589], [10.232, 1.225, 1.766], [5.622, 8.318, 10.27], [9.827, 4.86, 2.488], [7.372, 8.234, 6.564], [3.368, 7.188, 4.88], [3.944, 10.075, 4.502], [2.783, 1.753, 4.176], [7.002, 6.637, 1.685], [4.447, 5.944, 10.156], [10.491, 7.251, 5.914], [6.445, 0.406, 5.988], [0.775, 9.92, 3.808], [7.633, 3.215, 5.964], [5.466, 2.591, 4.158], [6.558, 8.398, 4.058], [2.47, 10.748, 1.346], [0.744, 8.724, 0.453], [10.415, 2.02, 4.454], [7.396, 5.309, 8.523], [4.287, 4.859, 2.021], [4.95, 0.371, 9.95], [7.289, 10.245, 8.882], [2.061, 4.117, 9.508], [2.18, 4.795, 6.786], [9.449, 10.047, 5.903], [9.621, 6.169, 0.084], [9.397, 2.01, 7.775], [1.711, 5.763, 0.907], [2.52, 2.911, 1.344], [9.613, 8.235, 8.813], [2.903, 4.408, 4.304], [9.391, 7.767, 2.993], [0.916, 6.77, 3.382], [6.756, 2.3, 8.581], [10.709, 4.622, 5.425], [1.438, 9.368, 7.265], [4.8, 1.66, 1.813], [8.118, 10.597, 3.465], [7.282, 1.099, 0.532], [1.49, 2.057, 7.056], [1.109, 6.694, 8.714], [10.211, 2.926, 10.042], [2.355, 1.239, 9.379], [7.824, 3.72, 10.782], [4.648, 7.002, 7.254], [4.469, 1.683, 7.086], [0.01, 10.631, 9.594], [4.435, 9.792, 7.518], [8.279, 9.244, 0.528], [6.021, 9.83, 1.943]], "Sn": [[3.272, 4.589, 0.215], [8.507, 3.521, 8.76], [3.859, 5.574, 5.987], [0.842, 8.64, 9.123], [6.987, 4.051, 4.302], [3.462, 1.367, 0.253], [5.834, 0.435, 7.97], [10.004, 6.082, 4.163], [0.475, 5.758, 7.054], [7.673, 8.454, 2.29], [3.808, 3.069, 2.981], [6.447, 10.044, 10.759], [7.568, 9.784, 5.27]], "Zn": [[10.076, 0.225, 3.531], [6.711, 6.864, 5.435], [6.007, 3.09, 6.926], [3.892, 8.698, 5.995], [9.236, 8.36, 6.967], [4.49, 1.014, 5.23], [9.036, 9.988, 9.574], [0.326, 1.629, 8.665], [6.218, 2.623, 10.512], [8.685, 6.563, 9.198], [2.799, 8.844, 0.713], [9.249, 2.112, 5.94], [5.328, 6.887, 0.782], [9.012, 2.032, 0.483], [2.74, 10.6, 8.156], [0.511, 10.775, 0.738], [5.522, 5.64, 8.597], [8.254, 5.189, 1.227], [4.377, 8.16, 8.821], [2.392, 10.793, 3.389], [4.76, 8.923, 3.21], [0.555, 9.334, 5.571], [9.906, 2.981, 2.835]]}}, "run_times": ["r²SCAN response to a field in our DFT code, 4 runs (95 to 100 atoms): 29 to 37 s each on one H100."]}